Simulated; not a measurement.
{"formula": "BaZr(BO3)2", "space_group": "R-3c", "property": "spin–orbit splittings at the band edges", "method": {"name": "r²SCAN with spin–orbit coupling", "program": "dft", "known_error": "In our tests on 11 semiconductors with no atom heavier than tellurium, r²SCAN's split-off energies were typically 5% under the measured ones (in Carrier and Wei, arXiv:cond-mat/0403409), while its gaps are usually too narrow, and its spin splittings have had only one test against measurement (Sakano et al., arXiv:1205.3005)."}, "notes": ["The bands, and so the gap, were made self-consistent with spin–orbit coupling, with no atom moved.", "The crystal has an inversion, which with time reversal keeps every level twofold, so no band's spins are split.", "The remaining notes are on the crystal's structure and ground state.", "The gap in r²SCAN is typically 20 to 30% too narrow, by our tests."], "values": {"r²SCAN_gap_without_the_coupling_eV": 4.86, "r²SCAN_gap_with_the_coupling_eV": 4.86, "valence_top_at": "Γ", "conduction_bottom_at": "Γ", "valence_spin_splitting_meV": 0, "valence_spin_splitting_coefficient_α_eV_Å": 0, "conduction_spin_splitting_meV": 0, "conduction_spin_splitting_coefficient_α_eV_Å": 0}, "structure": {"cell": {"a": 5.173, "c": 34.043}, "sites": [["Ba", "6a", 0, 0, 0.25], ["Zr", "6b", 0, 0, 0], ["B", "12c", 0, 0, 0.1309], ["O", "36f", 0.0347, 0.459, 0.2968]], "relaxed_in": "r²SCAN", "starting_structure": "a measured one from the Crystallography Open Database"}, "ground_state": {"method": "r²SCAN", "program": "dft", "energy_above_hull_meV_per_atom": 0, "magnetic_order": "none"}, "notes_on_the_results": {"notes": ["Without the coupling, neither edge is a threefold level that lies clear of the other bands, so no split-off energy is given."]}, "run_times": {"this_property": ["r²SCAN+SOC single point with band energies (20 atoms, 49 k-points, with a search for the band edges): 91 s on 16 vCPUs (AMD EPYC)."]}}